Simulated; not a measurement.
{"material": "amorphous SiO₂/largely crystalline HfO₂ with an oxide layer of 75% Al and 25% Gd", "family": "dipole layers between amorphous silica and largely crystalline hafnia", "design": {"dopant": "Al", "codopant": "Gd", "share": 25}, "added_cations_1e14_per_cm2": {"Al": 5.44, "Gd": 1.81}, "method": "Learned potentials made this structure. NEP89 quenched the two films, and PET-MAD relaxed them, and then, with every mass set to 25 u, melted the middle of the stack at 5000 K, held it at 3200 K for 4.5 ps, cooled it to 1400 K in 9 ps and then to 100 K, and relaxed it. r²SCAN in VASP at 420 eV (PAW, Γ point, dipole correction) then relaxed it for up to 12 steps, towards 0.12 eV/Å. Atoms tagged 0 stayed where the potentials put them, and those tagged 2 moved as one body. A threshold shift is the vacuum step of a blank, which is the same stack with a layer of HfO₂, less this stack's. The learned potential is poor for open 4f shells, so it melted Y in place of Gd, and only the DFT relaxation tells the two apart. There Gd is trivalent, with its 4f electrons held in the core, so their levels are left out of the gap. Our DFT code has no PAW file of Eu, Gd or Yb with 4f in the core, so VASP calculated these cells. The undoped ones are our DFT code's.", "check_against_measurements": "This method missed its check: for six elements, differences between mean shifts were 0.32 V off, where 0.25 was allowed and predicting no change gives 0.44. That supports a large change's direction, and not its size. The other quantities are unchecked. Measured with Al alone, in other stacks: +40 mV for each 10¹⁴/cm² (Suarez-Segovia et al., IEEE Electron Device Letters), and +0.12 V for 0.56 nm of its oxide (Zheng et al., IEEE Transactions on Electron Devices, 2022). Measured with Gd alone, in other stacks: about −0.35 V from a cap of unknown dose, though +0.11 V without the gate's silicon overlayer (Caraveo-Frescas et al., Applied Physics Letters, 2012).", "limits": "There is no silicon channel, gate metal or fixed charge, and the layer was put at the interface by hand. The potentials have no explicit long-range electrostatics. PET-MAD's energies favour large dipoles more than r²SCAN's do, so it probably exaggerates differences between layers. The slab's free faces can set its gap. The melt's height is fixed by an assumed volume for each oxide, which the added thickness mostly repeats.", "note": "This is one small glass. Its step scatters from glass to glass by 0.6 to 1.2 V, depending on the layer, so only the mean of many is a prediction. A state's shares are of its weight inside VASP's PAW spheres, and another division would give other shares.", "zero_of_the_shifts": "The blank only adds HfO₂ to HfO₂, which should shift nothing, yet its vacuum step lies 0.26 ± 0.05 V from that of the stack with no layer, for an unknown cause. So the zero of these shifts is unsure by about that much, and those from the blank were mostly more negative than the measured ones. This layer's mean shift is negative from the blank and positive from the stack with no layer, so the calculation doesn't show which way it moves a threshold.", "threshold_shift_of_all_cells_V": {"mean": -0.094, "standard_error": 0.076, "cells": 127, "mean_from_the_stack_with_no_layer": 0.171}, "r2SCAN": {"vacuum_step_hafnia_less_silica_eV": -1.386, "slab_gap_eV": 4.162, "highest_filled_state_shares": {"Si": 0.0, "O": 0.97, "Hf": 0.01, "Gd": 0.01, "Al": 0.0}, "lowest_empty_state_shares": {"Si": 0.0, "O": 0.14, "Hf": 0.86, "Gd": 0.0, "Al": 0.0}, "threshold_shift_V": -0.526, "largest_force_left_eV_per_angstrom": 0.094, "dopants": {"Al": {"effective_coordination_number": 4.18, "oxygen_bond_angstrom": 1.793, "share_of_its_oxygens_on_Si": 0.57, "share_of_its_oxygens_on_Hf": 0.39}, "Gd": {"effective_coordination_number": 4.74, "oxygen_bond_angstrom": 2.275, "share_of_its_oxygens_on_Si": 0.82, "share_of_its_oxygens_on_Hf": 0.36}}, "Si_O_Si_bridges": 40, "oxygens_on_one_Si": 16, "O_O_bonds": 0}, "structure_from_the_learned_potentials": {"cell_angstrom": [10.5, 10.5, 29.0], "elements": "Si Si O O O O Si Si O Si Si Si O O Si O O O O O Si Si Si O Si Si O O Si Si O Si O O O O O Si Si O O O O O O O O O O O Si O Si O O O Si O O O Si O O O O O O O O Si Si O O O O O O O O Hf Hf O Hf Hf O O Hf O O Hf Hf O O O Hf O O O O O O O Hf O O Hf Hf Hf Hf O O Hf Hf O O O Hf Hf O O O O O O Hf O O Hf Hf O O O O Hf O O Hf O O O Hf O Hf O O O Gd O O O Al O Al Al Al Gd O Al O O O O Al O", "tags": "01010001011101111101010101100000111011110001101110110101101000011001101012222211222222211221121212121111111222211221222111212212121221111122111111111111111111111111", "positions_angstrom": [[0.085, 1.847, 6.43], [1.05, 8.216, 9.508], [5.733, 1.923, 9.093], [1.439, 2.468, 11.308], [9.48, 2.924, 5.799], [9.494, 8.159, 6.37], [8.336, 3.964, 6.426], [1.255, 8.994, 12.45], [6.788, 7.422, 6.14], [2.891, 3.222, 11.463], [6.773, 2.089, 10.341], [3.765, 9.685, 14.223], [6.843, 3.628, 5.851], [1.663, 5.419, 14.288], [5.992, 7.859, 10.883], [3.522, 3.16, 12.891], [5.827, 6.349, 11.357], [10.35, 9.409, 13.092], [8.656, 5.58, 6.321], [6.282, 7.051, 14.744], [0.212, 9.227, 6.721], [0.531, 3.82, 11.168], [4.4, 2.756, 8.698], [10.156, 4.251, 12.395], [8.275, 7.118, 6.802], [8.619, 7.122, 9.941], [1.505, 9.056, 10.856], [4.267, 8.167, 5.359], [3.259, 9.254, 6.109], [3.869, 7.798, 8.477], [1.657, 8.867, 5.998], [5.261, 3.991, 6.112], [4.895, 0.205, 13.649], [8.382, 5.699, 10.581], [2.007, 4.787, 11.381], [4.216, 2.88, 5.487], [5.563, 8.977, 11.978], [6.13, 10.362, 12.581], [4.721, 6.681, 14.599], [3.682, 3.204, 10.075], [1.594, 2.156, 5.881], [10.28, 0.24, 6.234], [2.362, 7.375, 8.905], [4.911, 8.079, 9.673], [2.355, 9.843, 13.337], [8.092, 7.309, 8.422], [8.332, 1.816, 9.809], [2.944, 2.502, 19.945], [6.599, 3.54, 10.94], [3.715, 9.208, 7.679], [9.165, 4.861, 13.521], [7.594, 8.207, 10.638], [5.203, 6.975, 6.038], [4.014, 8.105, 14.261], [8.313, 3.641, 8.006], [7.472, 10.226, 13.434], [10.349, 2.477, 15.328], [0.012, 2.103, 8.032], [10.259, 7.359, 9.999], [4.516, 6.73, 7.478], [3.172, 1.799, 6.158], [5.078, 5.465, 5.412], [3.427, 1.845, 7.769], [9.739, 6.327, 13.961], [10.208, 3.774, 9.824], [3.462, 0.288, 5.602], [4.916, 3.97, 7.724], [1.491, 7.348, 12.822], [6.346, 0.969, 11.44], [9.313, 2.744, 8.9], [0.739, 6.771, 14.331], [0.502, 9.185, 8.34], [9.956, 1.014, 14.714], [4.291, 4.291, 21.828], [1.815, 2.535, 23.586], [4.624, 6.04, 23.64], [9.874, 2.533, 23.641], [1.815, 6.038, 23.587], [3.22, 0.734, 18.11], [7.135, 8.256, 16.044], [3.181, 9.537, 22.113], [7.064, 9.539, 23.585], [5.769, 7.786, 23.215], [0.517, 4.283, 23.216], [4.291, 0.788, 21.829], [1.764, 7.788, 21.628], [0.516, 7.784, 23.215], [3.138, 7.969, 17.967], [0.385, 9.604, 19.946], [0.52, 0.784, 23.216], [8.432, 9.536, 22.113], [8.158, 3.961, 18.14], [5.526, 6.161, 19.654], [9.544, 0.785, 21.828], [4.289, 2.563, 18.223], [7.014, 7.784, 21.628], [2.913, 9.539, 20.024], [1.815, 9.536, 23.586], [9.41, 3.736, 14.709], [7.065, 6.039, 23.588], [4.448, 2.334, 16.107], [8.084, 8.009, 17.922], [6.715, 4.288, 19.537], [5.419, 4.338, 17.971], [5.663, 2.547, 19.801], [1.762, 7.951, 19.498], [1.678, 4.13, 19.473], [3.18, 6.04, 22.113], [5.766, 0.786, 23.216], [4.623, 9.537, 23.64], [7.062, 2.536, 23.585], [4.445, 9.627, 17.639], [9.559, 9.502, 18.461], [9.874, 6.034, 23.638], [1.764, 4.287, 21.63], [5.623, 7.688, 17.535], [8.43, 2.534, 22.114], [8.431, 6.035, 22.113], [4.621, 2.54, 23.641], [8.117, 9.485, 20.015], [0.442, 2.378, 19.298], [5.974, 9.928, 16.089], [9.541, 4.282, 21.829], [8.206, 2.522, 20.061], [3.181, 2.539, 22.113], [7.014, 0.786, 21.629], [8.543, 0.816, 18.271], [5.766, 4.288, 23.217], [9.197, 6.094, 18.102], [7.011, 4.288, 21.63], [8.11, 6.09, 19.852], [1.764, 0.789, 21.628], [9.542, 7.786, 21.826], [6.683, 7.841, 19.489], [8.868, 9.183, 15.589], [2.702, 6.049, 19.803], [6.914, 0.829, 19.526], [5.755, 1.078, 17.832], [4.292, 7.789, 21.826], [9.874, 9.534, 23.64], [1.677, 0.697, 19.44], [0.151, 4.964, 18.677], [4.202, 6.052, 18.022], [5.631, 9.578, 19.368], [0.972, 7.886, 15.402], [7.184, 2.534, 15.749], [3.241, 3.754, 15.028], [2.91, 4.208, 17.848], [0.1, 7.634, 18.334], [8.406, 5.651, 16.352], [2.537, 5.821, 12.769], [0.648, 0.004, 17.632], [8.216, 3.825, 16.282], [9.036, 10.113, 14.08], [9.3, 2.485, 18.553], [1.095, 10.036, 15.606], [4.16, 5.89, 15.933], [5.978, 1.374, 16.07], [7.646, 4.913, 13.146], [3.309, 10.062, 15.737], [9.754, 2.754, 16.809], [4.139, 5.722, 13.411], [7.028, 5.099, 11.513], [1.43, 2.557, 15.23]]}, "structure_after_r2SCAN": {"cell_angstrom": [10.5, 10.5, 29.0], "elements": "Si Si O O O O Si Si O Si Si Si O O Si O O O O O Si Si Si O Si Si O O Si Si O Si O O O O O Si Si O O O O O O O O O O O Si O Si O O O Si O O O Si O O O O O O O O Si Si O O O O O O O O Hf Hf O Hf Hf O O Hf O O Hf Hf O O O Hf O O O O O O O Hf O O Hf Hf Hf Hf O O Hf Hf O O O Hf Hf O O O O O O Hf O O Hf Hf O O O O Hf O O Hf O O O Hf O Hf O O O Gd O O O Al O Al Al Al Gd O Al O O O O Al O", "tags": "01010001011101111101010101100000111011110001101110110101101000011001101012222211222222211221121212121111111222211221222111212212121221111122111111111111111111111111", "positions_angstrom": [[0.085, 1.847, 6.43], [1.045, 8.205, 9.501], [5.733, 1.923, 9.093], [1.425, 2.394, 11.263], [9.48, 2.924, 5.799], [9.494, 8.159, 6.37], [8.336, 3.964, 6.426], [1.296, 8.926, 12.456], [6.788, 7.422, 6.14], [2.877, 3.144, 11.448], [6.776, 2.06, 10.34], [3.82, 9.591, 14.214], [6.843, 3.628, 5.851], [1.669, 5.338, 14.265], [5.988, 7.818, 10.882], [3.491, 3.05, 12.881], [5.829, 6.31, 11.364], [10.412, 9.334, 13.153], [8.656, 5.58, 6.321], [6.287, 6.915, 14.752], [0.212, 9.227, 6.721], [0.52, 3.756, 11.171], [4.4, 2.756, 8.698], [10.147, 4.122, 12.42], [8.275, 7.118, 6.802], [8.62, 7.096, 9.936], [1.502, 9.028, 10.86], [4.267, 8.167, 5.359], [3.259, 9.254, 6.109], [3.869, 7.798, 8.477], [1.657, 8.867, 5.998], [5.261, 3.991, 6.112], [4.952, 0.138, 13.678], [8.383, 5.672, 10.576], [1.987, 4.712, 11.397], [4.216, 2.88, 5.487], [5.547, 8.939, 11.967], [6.151, 10.313, 12.558], [4.726, 6.571, 14.592], [3.679, 3.201, 10.071], [1.594, 2.156, 5.881], [10.28, 0.24, 6.234], [2.362, 7.375, 8.905], [4.904, 8.047, 9.68], [2.431, 9.759, 13.306], [8.092, 7.309, 8.422], [8.336, 1.8, 9.802], [2.866, 2.393, 19.917], [6.612, 3.502, 10.959], [3.715, 9.208, 7.679], [9.166, 4.78, 13.528], [7.589, 8.169, 10.648], [5.203, 6.975, 6.038], [4.055, 8.01, 14.239], [8.313, 3.641, 8.006], [7.517, 10.142, 13.354], [10.299, 2.378, 15.338], [0.012, 2.103, 8.032], [10.257, 7.344, 9.988], [4.516, 6.73, 7.478], [3.172, 1.799, 6.158], [5.078, 5.465, 5.412], [3.427, 1.845, 7.769], [9.762, 6.246, 13.942], [10.201, 3.775, 9.826], [3.462, 0.288, 5.602], [4.916, 3.97, 7.724], [1.522, 7.278, 12.816], [6.338, 0.924, 11.418], [9.313, 2.744, 8.9], [0.758, 6.695, 14.322], [0.502, 9.185, 8.34], [9.892, 0.925, 14.722], [4.178, 4.183, 21.794], [1.701, 2.428, 23.552], [4.51, 5.933, 23.606], [9.76, 2.426, 23.606], [1.702, 5.93, 23.552], [3.186, 0.6, 18.115], [7.126, 8.111, 16.057], [3.068, 9.43, 22.079], [6.95, 9.432, 23.55], [5.655, 7.679, 23.18], [0.404, 4.175, 23.181], [4.178, 0.681, 21.795], [1.65, 7.681, 21.593], [0.403, 7.677, 23.18], [3.105, 7.86, 17.979], [0.313, 9.507, 19.936], [0.406, 0.676, 23.182], [8.318, 9.429, 22.079], [8.105, 3.88, 18.135], [5.458, 6.055, 19.626], [9.43, 0.678, 21.794], [4.234, 2.44, 18.214], [6.9, 7.676, 21.593], [2.823, 9.433, 20.013], [1.701, 9.428, 23.552], [9.393, 3.665, 14.731], [6.952, 5.932, 23.553], [4.416, 2.19, 16.118], [8.04, 7.896, 17.926], [6.643, 4.178, 19.515], [5.36, 4.225, 17.96], [5.596, 2.433, 19.771], [1.703, 7.838, 19.478], [1.612, 4.018, 19.441], [3.067, 5.932, 22.079], [5.653, 0.679, 23.181], [4.51, 9.429, 23.606], [6.948, 2.428, 23.551], [4.42, 9.509, 17.621], [9.504, 9.39, 18.468], [9.761, 5.927, 23.604], [1.65, 4.18, 21.596], [5.583, 7.571, 17.522], [8.317, 2.426, 22.08], [8.318, 5.927, 22.078], [4.508, 2.433, 23.607], [8.04, 9.371, 19.995], [0.38, 2.276, 19.282], [5.996, 9.8, 16.104], [9.428, 4.175, 21.795], [8.122, 2.421, 20.033], [3.068, 2.432, 22.079], [6.9, 0.679, 21.594], [8.498, 0.705, 18.28], [5.653, 4.181, 23.182], [9.14, 5.989, 18.104], [6.898, 4.181, 21.596], [8.036, 5.979, 19.839], [1.65, 0.682, 21.594], [9.429, 7.678, 21.792], [6.618, 7.73, 19.469], [8.831, 9.046, 15.57], [2.625, 5.935, 19.785], [6.852, 0.715, 19.505], [5.716, 0.964, 17.824], [4.179, 7.681, 21.792], [9.76, 9.427, 23.606], [1.61, 0.588, 19.416], [0.108, 4.861, 18.625], [4.151, 5.937, 18.008], [5.577, 9.464, 19.341], [1.011, 7.794, 15.406], [7.134, 2.458, 15.748], [3.229, 3.642, 15.034], [2.863, 4.089, 17.833], [0.031, 7.523, 18.356], [8.352, 5.571, 16.35], [2.555, 5.744, 12.763], [0.596, -0.111, 17.636], [8.176, 3.739, 16.282], [9.032, 9.999, 14.086], [9.24, 2.382, 18.546], [1.107, 9.98, 15.591], [4.134, 5.799, 15.927], [5.963, 1.259, 16.07], [7.653, 4.853, 13.14], [3.347, 9.949, 15.73], [9.69, 2.646, 16.813], [4.154, 5.617, 13.397], [7.036, 5.064, 11.515], [1.388, 2.431, 15.26]]}, "run_times": ["melt and quench of 2 cells with the learned potential PET-MAD, 64 runs (164 atoms): 2,095 to 5,584 s each on 4 vCPUs (AMD EPYC, Intel Xeon).", "r²SCAN relaxation in VASP, 128 runs (164 atoms): 663 to 18,390 s each on 16 vCPUs (AMD EPYC, Intel Xeon).", "HSE06 single point in VASP, 4 runs (164 atoms): 1,049 to 1,639 s each on 16 vCPUs (AMD EPYC, Intel Xeon)."]}